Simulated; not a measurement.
{"formula": "Ta2Pt3S8", "space_group": "Pbam", "property": "lattice thermal conductivity", "of": {"temperature_K": 300}, "method": {"name": "the phonons' Boltzmann equation with three-phonon, four-phonon and isotope scattering, and wave-like tunnelling between branches, on forces from r²SCAN", "program": "The DFT code, phono3py 4.13 and FourPhonon 1.3, with our own scripts for the force constants", "known_error": "In our test of r²SCAN near 300 K on 44 crystals that are bonded in three dimensions, it lay typically 13% above single crystals' measured values and 50% above polycrystals', and one in ten was off by a factor of 2."}, "notes": ["The conductivity is a mean over directions, for the perfect lattice as it is at 0 K, whether or not that survives to this temperature.", "The force constants were fitted to the forces in 54 randomly displaced supercells, with Born charges found by perturbation theory with r²SCAN.", "The strongest bonds set the cubic forces' share, which says little of a loosely held atom.", "The carriers' medians are weighted by the heat that each mode carries, and that of the free path needn't be the product of the other two. These medians follow whichever modes still carry the heat, so more scattering can raise them.", "The carriers' speed along a direction is only its part that way, and the figures that name no direction are of the mean.", "Branches are counted from the lowest at each wavevector.", "The phonons' mesh has 225 wavevectors, and a listed mode's share of the heat is that of all its equivalent wavevectors together. The modes nearest Γ also stand for the longer waves that the mesh misses, so their shares, and those of the lowest frequencies, depend on the mesh.", "Tunnelling between branches is in the conductivity, and is left out of the shares of the heat and of the medians.", "The grains' walls are taken to scatter every phonon. The values by axis within one grain include tunnelling.", "The crystal is taken as perfectly ordered, and any mixing of its elements on one kind of site, as in a solid solution, would usually lower the conductivity, and greatly if their masses differ widely.", "An element's sites are numbered in the order in which the structure lists them.", "Wavevectors q are in the reciprocal axes of the conventional cell.", "The values leave out spin–orbit coupling."], "structure": {"cell": {"a": 10.618, "b": 14.634, "c": 3.46}, "sites": [["Pt", "2a", 0, 0, 0], ["Pt", "4g", 0.1416, 0.2751, 0], ["Ta", "4h", 0.199, 0.8761, 0.5], ["S", "4g", 0.0321, 0.8427, 0], ["S", "4g", 0.2204, 0.9982, 0], ["S", "4h", 0.0703, 0.372, 0.5], ["S", "4h", 0.2362, 0.7107, 0.5]], "relaxed_in": "r²SCAN", "starting_structure": "a calculated one from the Materials Project"}, "values": {"conductivity_W_per_m_K": 16, "conductivity_by_axis_W_per_m_K": {"a": 4.6, "b": 3.2, "c": 39}, "isotopically_pure_conductivity_W_per_m_K": 16, "conductivity_in_100_nm_grains_W_per_m_K": 7.8, "conductivity_by_axis_within_one_100_nm_grain_W_per_m_K": {"a": 1.6, "b": 1.3, "c": 21}, "frequency_below_which_heat_is_carried_in_100_nm_grains_cm-1": {"50%": 72, "90%": 146}, "percent_of_heat_by_the_lowest_three_branches_in_100_nm_grains": 23, "lattice_thermal_diffusivity_mm2_per_s": 8.8, "isochoric_heat_capacity_MJ_per_m3_K": 1.77, "heat_carriers": {"median_free_path_nm": 94, "median_speed_km_per_s": 2.1, "median_lifetime_ps": 35, "percent_of_heat_capacity_that_carries_half_the_heat": 2.4}, "heat_carriers_along_the_best_direction": {"median_speed_km_per_s": 2.1, "median_lifetime_ps": 32, "percent_of_heat_capacity_that_carries_half_the_heat": 2.4}, "heat_carriers_along_the_worst_direction": {"median_speed_km_per_s": 1.2, "median_lifetime_ps": 97, "percent_of_heat_capacity_that_carries_half_the_heat": 0.19}, "frequency_below_which_heat_is_carried_cm-1": {"50%": 51, "90%": 123}, "percent_of_heat_by_frequency_cm-1": {"0 to 20": 13, "20 to 40": 25, "40 to 60": 18, "60 to 80": 15, "80 to 100": 12, "100 to 120": 6, "120 to 140": 5, "140 to 160": 4, "over 160": 2}, "percent_of_heat_by_branch": {"1": 14, "2": 10, "3": 12, "4": 7, "5": 5, "6": 4, "7 to 78": 47}, "modes_that_carry_the_most_heat": [{"branch": 3, "at": "q = (1/5, 0, 1/15)", "equivalent_wavevectors": 4, "frequency_cm-1": 31, "speed_km_per_s": 3.6, "lifetime_ps": 150, "percent_of_heat": 3.0}, {"branch": 1, "at": "q = (1/5, 0, 0)", "equivalent_wavevectors": 2, "frequency_cm-1": 10, "speed_km_per_s": 1.6, "lifetime_ps": 1200, "percent_of_heat": 2.5}, {"branch": 3, "at": "q = (0, 0, 1/15)", "equivalent_wavevectors": 2, "frequency_cm-1": 29, "speed_km_per_s": 3.9, "lifetime_ps": 150, "percent_of_heat": 1.9}, {"branch": 2, "at": "q = (0, 0, 1/15)", "equivalent_wavevectors": 2, "frequency_cm-1": 10, "speed_km_per_s": 1.7, "lifetime_ps": 570, "percent_of_heat": 1.5}, {"branch": 4, "at": "q = (1/5, 1/3, 1/15)", "equivalent_wavevectors": 8, "frequency_cm-1": 35, "speed_km_per_s": 2.5, "lifetime_ps": 97, "percent_of_heat": 1.4}, {"branch": 4, "at": "q = (2/5, 1/3, 1/15)", "equivalent_wavevectors": 8, "frequency_cm-1": 37, "speed_km_per_s": 2.6, "lifetime_ps": 88, "percent_of_heat": 1.4}, {"branch": 1, "at": "q = (1/5, 1/3, 1/15)", "equivalent_wavevectors": 8, "frequency_cm-1": 18, "speed_km_per_s": 1.8, "lifetime_ps": 140, "percent_of_heat": 1.3}, {"branch": 4, "at": "q = (0, 1/3, 1/15)", "equivalent_wavevectors": 4, "frequency_cm-1": 34, "speed_km_per_s": 3.2, "lifetime_ps": 110, "percent_of_heat": 1.3}], "heat_capacity_weighted_anharmonic_linewidth_percent_of_frequency": 0.54, "cubic_forces_at_classical_thermal_displacements_percent_of_harmonic": 15, "four_phonon_percent_of_heat_carrying_phonons_scattering": 5, "tunnelling_percent_of_conductivity": 1}, "ground_state": {"method": "r²SCAN", "program": "dft", "energy_above_hull_meV_per_atom": 0, "magnetic_order": "none"}, "notes_on_the_results": {"notes": ["The conductivity would be 8% higher without four-phonon scattering, and 13% lower in the relaxation-time approximation.", "Our own correction for the longest sound waves, which phono3py's mesh samples poorly, gives 7% of the conductivity.", "By the fitted force constants, the lowest optical mode at Γ is 21 cm⁻¹, moving the atoms mostly along c, with 39% of its kinetic energy on Pt (39% on Pt2), 37% on Ta and 24% on S; and the lowest mode of the waves that double the cell, at q = (0, 1/2, 0), is 14 cm⁻¹, moving the atoms mostly along c, with 45% of its kinetic energy on Pt (35% on Pt2 and 10% on Pt1), 33% on Ta and 22% on S. Under 40 cm⁻¹ the fit can be off by tens of cm⁻¹, and can hide a weak instability. A mode can be low because its atoms are heavy, so these shares needn't show which atom is held most loosely.", "A separate calculation of its harmonic spectrum, by frozen waves, found no imaginary mode at its own wavevectors.", "The remaining notes are on the crystal's structure and ground state.", "At its size, the gap in r²SCAN is typically 20 to 40% too narrow, by our tests, and can be under half the real one."]}, "run_times": {"this_property": ["Drawing of randomly displaced supercells: 2 s on 4 vCPUs (Intel Xeon).", "r²SCAN single point, 58 runs: from 16 s (78 atoms, 5 k-points) to 1.7 min (130 atoms, 12 k-points) on 16 vCPUs (AMD EPYC), summing to 33 min.", "r²SCAN DFPT permittivity and Born charges with their ground state (26 atoms, 60 k-points, 300-point k-mesh for the density and further k-points of its own for the field's response): 4.8 min on 16 vCPUs (AMD EPYC).", "phono3py and FourPhonon, phonon Boltzmann transport with three-phonon scattering and randomly sampled four-phonon processes, after a fit of force constants to given forces (26 atoms, 225 three-phonon q-points): 4.2 min on 16 vCPUs (AMD EPYC).", "Together these used 11 vCPU-hours."]}}